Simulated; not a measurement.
{"step": "Al(Me-amd)(C2H5)* → Al(Me-amd)* + C2H5*", "abbreviations": {"Me-amd": "N,N'-dimethylacetamidinate, C4H9N2"}, "face": "RuAl(100)", "about": "Part of a network of reactions for the thermal atomic layer deposition of RuAl on itself. The slab was cut from the crystal at rev-vdW-DF2's lattice (a = 2.993 Å), and is 8.8 Å thick, with its lowest 57% of atoms held and Al outermost. In rev-vdW-DF2 it had the lowest surface energy of 8 endings of 5 low-index faces that aren't polar, each in its smallest cell, at chemical potentials midway between those of the film's equilibria with its two neighbouring solids. In rev-vdW-DF2's tests of this slab with Cl, CO and an adatom, a finer k-mesh than the energies' moved an energy of adsorption by up to 0.02 eV (0.9%), a wider cell (where the site was the same) by 0.02 eV (0.9%), and more held layers by 0.02 eV (1.2%), where the percentages are of those energies' mean size.", "method": "Plane-wave PAW DFT in our DFT code. rev-vdW-DF2 made the structures and vibrations, from starts that learned potentials proposed, and r²SCAN+rVV10, optB88-vdW and RPBE are single points on those structures. optB88-vdW is close kin to rev-vdW-DF2, so their agreement shows little, and RPBE has no dispersion, so it binds large fragments too weakly. A star marks what is adsorbed. Each fragment is alone in its cell on a clean face, where a film that grows is crowded and rough. Energies are electronic, with no zero-point energy unless they say so. The slab is Al48Ru36, with its lowest 48 atoms held, in a cell of 1.07 nm² by 27.5 Å, with a dipole correction. Its k-mesh is 2×2 shifted for structures and 3×3 for energies, which are extrapolated from a Gaussian smearing of 0.2 eV. Each energy had a search for lower electronic states. rev-vdW-DF2's also tested for a magnet, and the other methods have spin only where it found one. Wavenumbers are with the slab held still, so by the reduced mass the stretch of a bond to one of its atoms is too low, by up to about half where that atom is much the lighter. Reactants and products are each at their lowest found, and apart, from runs that aren't among those timed here. Atoms count as bonded within 1.22 times the sum of their covalent radii plus 0.1 Å, and hollows of different stacking aren't told apart.", "search": "The learned potential PET-MAD began 18 scans and 40 guesses with the bonds half made, and refined the lowest, which it also tried at 24 other places. Another learned potential climbed from 32 copies of the lowest tops. DFT tried 2 of the lowest paths, and a lower one may exist. Moves between sites and conformers are taken to be faster than the step. One calculator jumped between all these structures, which is the likely cause of any warning on its trajectory's energy.", "known_errors": ["Against 15 barriers of small molecules on Ru, Rh, Ir and NiAl, derived from measurements (three are those of functionals that match molecular beams, one of them RPBE), the mean absolute error was 0.41 eV (46% of the mean size) in rev-vdW-DF2, 0.50 (55%) in r²SCAN+rVV10, 0.35 (39%) in optB88-vdW and 0.16 (18%) in RPBE. On average rev-vdW-DF2 put the 7 from the gas 0.56 eV (77%) too low, the 5 splittings on the surface 0.29 eV (31%) too low and the 3 recombinations 0.28 eV (22%) too high. In rev-vdW-DF2, 29 differences between them of over 0.2 eV (0.87 on average) were 58% off, and 86% had the right sign. So rev-vdW-DF2 missed our pass mark (0.2 eV and 25%, with differences under 50% off and 85% right in sign). RPBE met it. Trends between faces are barely tested. No measured case had a halogen, a precursor or a large ligand, or was on Mo or a silicide.", "In all 26 whole reactions that were checked against tabulated enthalpies (of metal halides, carbonyls and RuO₄), all four methods put the way from the gaseous precursor to the film too far uphill, by a mean 1.6 to 1.9 eV a molecule (47% to 57% of the mean size). Their spread doesn't show this error, and how it's shared among the steps is unknown.", "A random 162 steps were searched again on PET-MAD alone, about three times as hard and from another seed. In rev-vdW-DF2 its top was over 0.1 eV lower (about 14% of a typical barrier) in 24, and that much higher in 11. Only 10 of the lower ones were converged saddles that lead to the products, and those were at most 0.5 eV lower.", "As a test of the program alone, VASP made r²SCAN+rVV10 single points on the same structures for 1099 steps of smaller fragments without spin. Its barriers differed from our DFT code's by a mean 0.004 eV (0.6% of their mean size), and by at most 0.03."], "outcome": "The top is a saddle that was converged on DFT's forces, with a negative curvature along its mode. DFT relaxations from its two sides gave the structures before and after it. Those could stop at 0.05 eV/Å, so either may be a shelf and no true minimum.", "top_above_the_reactants_eV": {"rev-vdW-DF2": 1.12, "r²SCAN+rVV10": 1.08, "optB88-vdW": 1.28, "RPBE": 1.31, "range": "0.23 eV, 19% of their mean size (0.20 eV without RPBE)"}, "reaction_energy_eV": {"rev-vdW-DF2": 0.26, "r²SCAN+rVV10": 0.48, "optB88-vdW": 0.27, "RPBE": 0.37, "range": "0.22 eV, 64% of their mean size (0.22 eV without RPBE)", "signs": "agree"}, "rates": {"about": "By transition-state theory, at kT/h over the highest in free energy of the top and the two sides, with no tunnelling, diffusion or count of equivalent paths. Where two fragments meet, a constant is per site, and is to be multiplied by both coverages. The adsorbate's atoms vibrate harmonically on a rigid slab, with imaginary modes and those under 50 cm⁻¹ raised to that, which understates the entropy of what is loosely bound.", "°C": [200, 300, 400], "forward": {"rev-vdW-DF2_zero_point_change_to_the_top_eV": -0.05, "rev-vdW-DF2_prefactor_over_the_top_at_300_°C_per_s": "1.8e+13", "log10_rate_constant_per_s": {"rev-vdW-DF2": [1.7, 3.8, 5.3], "r²SCAN+rVV10": [2.2, 4.2, 5.6], "optB88-vdW": [0.1, 2.4, 4.1], "RPBE": [-0.2, 2.2, 3.9], "range": [2.4, 2.0, 1.7], "range_without_RPBE": [2.1, 1.8, 1.5]}}, "backward": {"rev-vdW-DF2_zero_point_change_to_the_top_eV": -0.02, "rev-vdW-DF2_prefactor_over_the_top_at_300_°C_per_s": "1.7e+13", "log10_rate_constant_per_s": {"rev-vdW-DF2": [4.2, 5.8, 7.0], "r²SCAN+rVV10": [6.9, 8.1, 8.9], "optB88-vdW": [2.6, 4.5, 5.9], "RPBE": [3.3, 5.1, 6.4], "range": [4.3, 3.6, 3.0], "range_without_RPBE": [4.3, 3.6, 3.0]}}}, "in_rev-vdW-DF2": {"apart": {"Al(Me-amd)(C2H5)*": "Al to 3 Al; N to 1 Al (×2); C to 1 Al", "Al(Me-amd)*": "Al to 3 Al; N to 1 Al (×2); C to 1 Al", "C2H5*": "C to 1 Al"}, "along_the_path": {"before": {"eV_against_the_top_on_the_structures_mesh": -0.68, "parting_Al1–C2_Å": 2.21, "bonded": "Al to 4 Al and 1 Ru; C to 1 Al; N to 1 Al (×2)"}, "top": {"eV_against_the_top_on_the_structures_mesh": 0.0, "parting_Al1–C2_Å": 3.62, "bonded": "Al to 4 Al and 1 Ru; C to 2 Al; N to 1 Al (×2)"}, "after": {"eV_against_the_top_on_the_structures_mesh": -0.81, "parting_Al1–C2_Å": 4.72, "bonded": "Al to 4 Al and 1 Ru; C to 1 Al; N to 1 Al (×2)"}}, "at_the_top": {"bonds_to_the_slab_Å": {"Al1–Al(s)": [2.65, 2.78, 2.85, 2.87], "Al1–Ru(s)": [2.69], "C2–Al(s)": [2.28, 2.4], "N13–Al(s)": [2.13], "N19–Al(s)": [2.16]}, "own_bonds_Å": {"C2–C5": 1.53, "Al1–N13": 2.07, "C9–N13": 1.47, "Al1–C14": 2.53, "N13–C14": 1.36, "C14–C15": 1.49, "Al1–N19": 2.19, "C14–N19": 1.36, "N19–C20": 1.47}, "bader_charge_e": -1.18, "bader_charges_e": {"Al1": 0.93, "C2": -0.69, "C5": 0.02, "C9": 0.31, "N13": -1.47, "C14": 0.85, "C15": 0.02, "N19": -1.42, "C20": 0.31}, "work_function_eV": {"clean": 3.36, "with_it": 2.84}, "d_band_centre_of_the_bonded_atoms_when_clean_eV": -1.24, "largest_move_of_a_slab_atom_Å": 0.33, "wavenumbers_cm-1": "187i 69 74 97 111 121 129 143 169 185 193 205 212 220 223 240 250 274 285 320 337 345 362 508 534 556 766 852 909 922 977 986 1016 1084 1094 1111 1114 1131 1140 1177 1328 1335 1344 1348 1356 1398 1401 1414 1422 1427 1431 1436 1437 1445 1448 2774 2850 2866 2901 2905 2913 2918 2958 2970 2977 3002 3005 3014 3047", "structure_Å": "Al1 0.00 0.00 1.75; C2 3.55 -0.62 2.04; H3 2.55 -0.90 2.43; H4 4.13 -1.55 2.26; C5 4.12 0.54 2.85; H6 3.36 1.34 2.96; H7 4.99 1.01 2.35; H8 4.44 0.26 3.87; C9 -2.98 -0.29 2.95; H10 -2.78 -0.25 4.03; H11 -3.90 -0.88 2.77; H12 -3.15 0.73 2.59; N13 -1.83 -0.84 2.21; C14 -1.27 -1.99 2.67; C15 -1.86 -2.80 3.77; H16 -1.53 -3.84 3.71; H17 -2.95 -2.77 3.73; H18 -1.55 -2.40 4.76; N19 0.03 -2.13 2.25; C20 0.86 -3.07 3.01; H21 0.83 -2.86 4.09; H22 1.90 -2.96 2.67; H23 0.56 -4.12 2.83; Ru(s) 0.07 -0.17 -0.93; Al(s) -2.13 -0.67 0.10; Al(s) -0.40 2.04 0.12; Al(s) 2.34 0.19 0.14; Al(s) 0.39 -2.34 0.14; Al(s) 4.48 -1.33 0.08"}}, "run_times": ["a search for a fragment's poses with the learned potential PET-MAD (107 atoms): 646 s on 16 vCPUs (AMD EPYC).", "a search for a step's saddles with the learned potential PET-MAD (107 atoms): 2,170 s on 16 vCPUs (Intel Xeon).", "rev-vdW-DF2 search for a saddle and its ends in our DFT code, with the learned potential PET-MAD choosing the steps, 2 runs (107 atoms): 441 to 1,409 s each on 16 vCPUs (AMD EPYC, Intel Xeon).", "rev-vdW-DF2 relaxation of a slab in our DFT code (84 atoms): 28 s on 16 vCPUs (AMD EPYC).", "rev-vdW-DF2 single point on a slab in our DFT code, with a search for lower electronic states, 3 runs (84 to 107 atoms): 16 to 512 s each on 16 vCPUs (AMD EPYC, Intel Xeon).", "r²SCAN+rVV10 single point on a slab in our DFT code, with a search for lower electronic states, 2 runs (84 to 107 atoms): 105 to 116 s each on 16 vCPUs (AMD EPYC).", "optB88-vdW single point on a slab in our DFT code, with a search for lower electronic states, 2 runs (84 to 107 atoms): 30 to 80 s each on 16 vCPUs (AMD EPYC, Intel Xeon).", "RPBE single point on a slab in our DFT code, with a search for lower electronic states, 2 runs (84 to 107 atoms): 25 to 36 s each on 16 vCPUs (AMD EPYC).", "searches for saddles and their ends with a learned potential, and not DFT (107 atoms): 59 s on one shared H100.", "rev-vdW-DF2 force constants of an adsorbate by finite differences in our DFT code, 4 runs (107 atoms): 430 to 860 s each on 16 vCPUs (AMD EPYC, Intel Xeon)."]}